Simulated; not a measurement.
{"formula": "BaNdSn2S6", "space_group": "Pmc2_1", "property": "surface energy and band edges", "of": {"face": "(1 3 1)", "terminations": ["S, with BaS8 at 0.79 Å beneath it as cut", "5 S, with S at 0.31 Å beneath it as cut"]}, "method": {"name": "r²SCAN on a slab", "program": "our DFT code"}, "notes": ["The cut parts a slightly buckled plane of atoms, and a face that ends in the whole plane can have very different values.", "The cut breaks 5.4 Ba–S (3.15 to 3.70 Å), 4.8 Nd–S (2.88 to 3.26 Å) and 4.4 Sn–S (2.49 to 2.95 Å) bonds per nm², besides 0.3 Nd–S (3.66 Å) contacts, for the two new faces together.", "The slab's two sides differ, so its energy and stress are their means, and any pair of numbers is in the order of the terminations.", "The slab is bare and stoichiometric. A learned potential (PET-OMat) chose its cut.", "The values leave out spin–orbit coupling.", "The remaining notes are on the crystal's structure and ground state.", "Nd is calculated as trivalent, with its 4f electrons held in the core, so their moment and levels are left out. Its PAW file is pslibrary's, regenerated with an added f projector that was set by agreement with VASP.", "The ground state's values with spin–orbit coupling are our DFT code's without it, plus the changes that VASP finds in r²SCAN, since our DFT code can't add it with our PAW files that hold 4f electrons in the core."], "caution": "Some of these results are doubtful; see the notes after them.", "values": {"mean_surface_energy_J_per_m2": null, "ionisation_energy_eV": null, "electron_affinity_eV": null}, "structure": {"cell": {"a": 4.021, "b": 20.205, "c": 12.032}, "sites": [["Ba", "2a", 0, 0.0792, 0], ["Ba", "2a", 0, 0.3644, 0.4365], ["Nd", "2a", 0, 0.1216, 0.365], ["Nd", "2a", 0, 0.4197, 0.059], ["Sn", "2a", 0, 0.2517, 0.776], ["Sn", "2b", 0.5, 0.0901, 0.6748], ["Sn", "2b", 0.5, 0.2496, 0.1852], ["Sn", "2b", 0.5, 0.4238, 0.7349], ["S", "2a", 0, 0.0149, 0.7397], ["S", "2a", 0, 0.1653, 0.6028], ["S", "2a", 0, 0.2582, 0.0645], ["S", "2a", 0, 0.4924, 0.78], ["S", "2b", 0.5, 0.043, 0.4779], ["S", "2b", 0.5, 0.1228, 0.1875], ["S", "2b", 0.5, 0.1593, 0.8472], ["S", "2b", 0.5, 0.2317, 0.3867], ["S", "2b", 0.5, 0.3181, 0.6357], ["S", "2b", 0.5, 0.3639, 0.9157], ["S", "2b", 0.5, 0.3726, 0.2206], ["S", "2b", 0.5, 0.4761, 0.539]], "relaxed_in": "r²SCAN", "starting_structure": "a measured one from the Crystallography Open Database", "slab": {"atoms": 240, "thickness_A": 19.9, "surface_cell": {"a": 12.69, "b": 23.53, "gamma": 80.7}}}, "ground_state": {"method": "r²SCAN", "program": "our DFT code", "energy_above_hull_meV_per_atom": 0, "magnetic_order_without_4f_moments": "none"}, "notes_on_the_results": {"notes": ["As cut, the slab has an electric field inside, from a polar cut or from charge that passes between its sides, and it wasn't relaxed. Another termination of this face needn't have one. Such a field tilts a slab's levels, and makes its energy depend on its thickness. So its figures are unreliable, and none is given as a value.", "The remaining notes are on the crystal's structure and ground state.", "At its size, the gap in r²SCAN is typically 20 to 40% too narrow, by our tests, and can be under half the real one."], "on_the_method": {"known_error": "None applies, since it gives no value."}}, "run_times": {"this_property": ["The learned potential PET-OMat, first guess at the structure, which DFT may not use (40 atoms): 9 s on 4 vCPUs (AMD EPYC).", "The learned potential PET-OMat, screening and relaxations of candidate slabs, 6 runs: from 7 s (at most 128 atoms) to 10 min (at most 128 atoms, 12 faces) on 16 vCPUs (AMD EPYC), summing to 20 min.", "Our DFT code, r²SCAN relaxation in a fixed cell, 5 runs (cell with vacuum): from 27 s (40 atoms, 12 k-points, 6 steps) to 16 min (160 atoms, 9 k-points, 7 steps) on 16 vCPUs, summing to 32 min.", "Our DFT code, r²SCAN single point, 26 runs: from 36 s (40 atoms, 42 k-points) to 25 min (120 atoms, 28 k-points, cell with vacuum) on 16 vCPUs (Intel Xeon), summing to 2.7 h.", "Our DFT code, r²SCAN single point (40 atoms, 8 k-points, cell with vacuum): 77 s on 4 vCPUs (Intel Xeon).", "Our DFT code, r²SCAN single point, 4 runs (cell with vacuum): from 13 min (160 atoms, 28 k-points) to 32 min (240 atoms, 15 k-points) on 32 vCPUs (Intel Xeon), summing to 90 min.", "Our DFT code, r²SCAN single point with band energies, 2 runs: 32 s (40 atoms, 24 k-points, bands at 1 k-point) and 5.2 min (80 atoms, 21 k-points, bands at 21 k-points, cell with vacuum) on 16 vCPUs (Intel Xeon).", "Our DFT code, HSE06 single point, 2 runs: 3.7 min (40 atoms, 6 k-points) and 3.2 h (80 atoms, 5 k-points, cell with vacuum) on 32 vCPUs (Intel Xeon).", "Our DFT code, HSE06 single point (40 atoms, 8 k-points, cell with vacuum): 31 min on 16 vCPUs (Intel Xeon).", "Together these used 220 vCPU-hours.", "These runs were for 8 cuts of its faces together."]}}